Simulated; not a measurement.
{"formula": "Fe2VTe3", "space_group": "P2_1/m", "property": "relaxed structure and formation energy", "method": {"name": "r²SCAN+rVV10", "program": "dft", "known_error": "On layered crystals in our tests, it missed measured formation enthalpies by 0.08 eV per atom and volumes by 1.9% on average. Its competing phases and elements may have used any of our builds. Put on one zero, their energies agreed within 0.13 meV per atom in nine of ten, but about one magnetic run in fifty ended in another state."}, "notes": ["The values with spin–orbit coupling rest on a further run, with no atom moved and the spins started along c. All the others leave it out.", "The hull is built from a list of measured and predicted phases of these elements, in the same method. Most of those were relaxed by a learned potential and then loosely by DFT, which in a few left the potential's cell as it was.", "In our tests the cohesive energies of 22 transition metals missed by 0.4 eV per atom on average, and a compound carries its elements' errors in proportion.", "A label such as Fe1 counts that element's sites, in the structure's order.", "The formation energy is relative to ferromagnetic bcc Fe, bcc V and trigonal Te.", "Our list of phases has no other structure of this formula, so none was compared.", "r²SCAN+rVV10 can give a metal moments that are too large, or that the real one lacks, and can choose the wrong order.", "r²SCAN puts the magnetic metals Cr, Fe and Co too low in energy beside many of their compounds, so this crystal's energy above the hull may be too high."], "caution": "Some of these results are doubtful; see the notes after them.", "structure": {"cell": {"a": 7.743, "b": 3.828, "c": 10.187, "beta": 104.48}, "sites": [["Fe", "2e", 0.0436, 0.25, 0.4443], ["Fe", "2e", 0.6112, 0.25, 0.0952], ["V", "2e", 0.2208, 0.25, 0.7068], ["Te", "2e", 0.5775, 0.25, 0.8338], ["Te", "2e", 0.7119, 0.25, 0.4801], ["Te", "2e", 0.9511, 0.25, 0.1772]], "relaxed_in": "r²SCAN+rVV10", "before_relaxation": {"source": "a calculated one from the Alexandria database", "space_group": "P2_1/m", "cell": {"a": 7.638, "b": 3.775, "c": 10.17, "beta": 111.25}, "sites": [["Fe", "2e", 0.0233, 0.25, 0.4255], ["Fe", "2e", 0.5933, 0.25, 0.0834], ["V", "2e", 0.1778, 0.25, 0.7021], ["Te", "2e", 0.5563, 0.25, 0.8155], ["Te", "2e", 0.7446, 0.25, 0.5009], ["Te", "2e", 0.9529, 0.25, 0.1626]]}}, "values": {"formation_energy_eV_per_atom": -0.277, "energy_above_hull_meV_per_atom": 31, "cohesive_energy_eV_per_atom": 3.99, "band_gap_eV": 0.0, "states_at_fermi_level_per_eV_per_atom": 0.18, "unenhanced_sommerfeld_coefficient_mJ_per_K2_per_mol_of_atoms": 0.42, "density_g_per_cm3": 6.2, "volume_Å3_per_atom": 24.36, "magnetic_order": "antiferromagnetic", "kind_of_order_is_decided_in_this_method": true, "net_moment_μB_per_formula_unit": 0.0, "formation_energy_with_spin_orbit_eV_per_atom": -0.27, "band_gap_with_spin_orbit_eV": 0.0, "states_at_fermi_level_with_spin_orbit_per_eV_per_atom": 0.17, "dimensions_of_bonding": 2, "is_polar": false, "nearest_neighbours_Å": {"Fe–Fe": 2.41, "Fe–Te": 2.55, "Fe–V": 2.68}, "neighbours": {"Fe1": "2 Fe at 2.41 Å, 4 Te (1 at 2.63, 2 at 2.67 and 1 at 2.68 Å) and 3 V (1 at 2.68 and 2 at 2.94 Å)", "Fe2": "4 Te (1 at 2.55, 1 at 2.61 and 2 at 2.62 Å), 2 V at 2.85 Å and 2 Fe at 2.95 Å [FeTe₄ tetrahedron, angles 94 to 121°]", "V": "5 Fe (1 at 2.68, 2 at 2.85 and 2 at 2.94 Å) and 5 Te (1 at 2.74, 2 at 2.76 and 2 at 2.84 Å)", "Te1": "3 Fe (1 at 2.61 and 2 at 2.62 Å) and 1 V at 2.74 Å", "Te2": "3 Fe (2 at 2.67 and 1 at 2.68 Å) and 2 V at 2.84 Å", "Te3": "2 Fe at 2.55 and 2.63 Å and 2 V at 2.76 Å"}, "shortest_distances_of_other_pairs_Å": {"V–V": 3.83}, "lowest_mixture_of_other_formulas": [{"formula": "VTe2", "space_group": "Pa-3", "share_of_atoms": 0.5, "formation_energy_eV_per_atom": -0.547, "structure_is_by_analogy": true}, {"formula": "FeTe", "space_group": "Cmme", "share_of_atoms": 0.333, "formation_energy_eV_per_atom": -0.103, "structure_is_from": "the Materials Project"}, {"formula": "Fe", "share_of_atoms": 0.167}], "energy_above_that_mixture_meV_per_atom": 31}, "notes_on_the_results": {"notes": ["DFT reaches this structure both by itself and after a learned potential has taken the relaxation's first steps. No distortion of lower symmetry was looked for, except any that an order of spins or orbitals brings, so the crystal may be unstable against one.", "The states at the Fermi level are averaged over about 0.1 eV. Its bands overlap so little that this average may be what gives it most of them, so they and the Sommerfeld coefficient are only rough.", "Through its 4 Te, Fe1 shares edges with 2 Fe and 3 V, and corners with 3 Fe (Fe–Te–Fe 92 to 109°) and 2 V. Through its 4 Te, Fe2 shares edges with 2 Fe and 2 V, and corners with 3 Fe (Fe–Te–Fe 94 to 109°) and 1 V. Through its 5 Te, V shares edges with 5 Fe and 2 V, and corners with 3 Fe.", "The strongest bonds, judged by their lengths, form layers, and the shortest contact between those is Te–Te at 3.91 Å.", "It has no gap, as the valence and conduction bands overlap, by at least 0.04 eV.", "With spin–orbit coupling it has no gap, as the valence and conduction bands touch. Without it there is none, as they overlap by at least 0.04 eV.", "Its bands, in r²SCAN+rVV10, touch or overlap only slightly, and that functional can close a real gap."]}, "run_times": {"relaxation_and_ground_state": ["The learned potential PET-OMat, first guess at the structure, which DFT may not use (12 atoms): 9 s on 4 vCPUs (Intel Xeon).", "r²SCAN+rVV10 single point, 2 runs (12 atoms, spin-polarised): 2.2 min (40 k-points) and 6.3 min (36 k-points) on 4 vCPUs (AMD EPYC).", "r²SCAN+rVV10 single point, 4 runs (12 atoms, 120 k-points, spin-polarised, light settings): 2.4 to 7.3 min each on 16 vCPUs (AMD EPYC), summing to 20 min.", "r²SCAN+rVV10 relaxation, 12 runs (spin-polarised): from 12 s (12 atoms, 60 k-points, 4 steps) to 3.1 min (24 atoms, 168 k-points, 6 steps) on 16 vCPUs, summing to 15 min.", "r²SCAN+rVV10 single point, 59 runs (light settings): from 8 s (12 atoms, 120 k-points) to 71 s (24 atoms, 60 k-points, spin-polarised) on 16 vCPUs, summing to 22 min.", "r²SCAN+rVV10 single point with band energies, 3 runs (24 atoms, 168 k-points, spin-polarised): from 73 s (bands at 30 k-points) to 2.7 min (bands at 146 k-points) on 16 vCPUs (AMD EPYC), summing to 5.6 min.", "r²SCAN+rVV10 single point with density of states (24 atoms, 32 k-points, 256-point k-mesh for the density of states, spin-polarised): 94 s on 16 vCPUs (AMD EPYC).", "r²SCAN+rVV10+SOC single point with density of states (24 atoms, 32 k-points, 256-point k-mesh for the density of states): 26 min on 16 vCPUs (AMD EPYC).", "r²SCAN+rVV10+SOC single point with band energies (24 atoms, 32 k-points, bands at 16 k-points): 90 s on 16 vCPUs (AMD EPYC).", "Together these used 25 vCPU-hours."]}}